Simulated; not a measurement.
{"formula": "Mg2NbIr", "space_group": "F-43m", "property": "relaxed structure and formation energy", "method": {"name": "r²SCAN", "program": "dft", "known_error": "On alloys and other crystals with few anions or none in our tests, it missed measured formation enthalpies by 0.05 eV per atom and volumes by 1.5% on average. Its competing phases and elements may have used any of our builds. Put on one zero, their energies agreed within 0.13 meV per atom in nine of ten, but about one magnetic run in fifty ended in another state."}, "notes": ["A learned potential took the relaxation's first steps, and DFT finished it. No distortion of lower symmetry was looked for, except any that an order of spins or orbitals brings, so the crystal may be unstable against one.", "The values with spin–orbit coupling rest on a further run, with no atom moved. All the others leave it out.", "The hull is built from a list of measured and predicted phases of these elements, in the same method. Most of those were relaxed by a learned potential and then loosely by DFT, which in a few left the potential's cell as it was.", "In our tests the cohesive energies of 22 transition metals missed by 0.4 eV per atom on average, and a compound carries its elements' errors in proportion.", "A label such as Mg1 counts that element's sites, in the structure's order.", "The formation energy is relative to hcp Mg, bcc Nb and fcc Ir.", "Our list of phases has no other structure of this formula, so none was compared.", "In an intermetallic compound, boride, carbide or silicide of a transition metal, the gap in r²SCAN can be too wide as well as too narrow."], "caution": "Some of these results are doubtful; see the notes after them.", "values": {"formation_energy_eV_per_atom": -0.333, "energy_above_hull_meV_per_atom": 63, "cohesive_energy_eV_per_atom": 4.58, "band_gap_eV": 0.57, "gap_is_direct": false, "least_direct_gap_eV": 0.65, "density_g_per_cm3": 8.47, "volume_Å3_per_atom": 16.36, "magnetic_order": "none", "formation_energy_with_spin_orbit_eV_per_atom": -0.332, "band_gap_with_spin_orbit_eV": 0.52, "least_direct_gap_with_spin_orbit_eV": 0.55, "dimensions_of_bonding": 3, "is_polar": false, "nearest_neighbours_Å": {"Mg–Ir": 2.77, "Mg–Nb": 2.77}, "neighbours": {"Mg1": "4 Ir at 2.77 Å, 4 Mg at 2.77 Å and 6 Nb at 3.20 Å", "Mg2": "4 Nb at 2.77 Å, 4 Mg at 2.77 Å and 6 Ir at 3.20 Å", "Nb": "10 Mg (4 at 2.77 and 6 at 3.20 Å) and 4 Ir at 2.77 Å", "Ir": "10 Mg (4 at 2.77 and 6 at 3.20 Å) and 4 Nb at 2.77 Å"}, "lowest_mixture_of_other_formulas": [{"formula": "Mg3Ir", "space_group": "P6_3cm", "share_of_atoms": 0.667, "formation_energy_eV_per_atom": -0.35, "structure_is_from": "the Materials Project"}, {"formula": "Nb3Ir", "space_group": "Pm-3n", "share_of_atoms": 0.333, "formation_energy_eV_per_atom": -0.487, "structure_is_from": "the Materials Project"}], "energy_above_that_mixture_meV_per_atom": 63}, "structure": {"cell": {"a": 6.397}, "sites": [["Mg", "4a", 0, 0, 0], ["Mg", "4c", 0.25, 0.25, 0.25], ["Nb", "4b", 0.5, 0.5, 0.5], ["Ir", "4d", 0.75, 0.75, 0.75]], "relaxed_in": "r²SCAN", "before_relaxation": {"source": "a calculated one from the Open Quantum Materials Database", "space_group": "F-43m", "cell": {"a": 6.426}, "sites": [["Mg", "4a", 0, 0, 0], ["Mg", "4c", 0.25, 0.25, 0.25], ["Nb", "4b", 0.5, 0.5, 0.5], ["Ir", "4d", 0.75, 0.75, 0.75]]}}, "notes_on_the_results": {"notes": ["With a gap as narrow as this crystal's, r²SCAN can put the wrong valley lowest, as it does in Ge.", "No moments survive from a start with parallel spins.", "The band gap is indirect, from W to X. The least direct gap lies at X."]}, "run_times": {"relaxation_and_ground_state": ["The learned potential PET-MAD, first guess at the structure, which DFT may not use (4 atoms): 13 s on 4 vCPUs (AMD EPYC).", "r²SCAN single point, 3 runs (4 atoms): from 4 s (6×6×6 k-mesh) to 6 s (5×5×5 k-mesh, spin-polarised) on 4 vCPUs (Intel Xeon), summing to 15 s.", "r²SCAN relaxation (4 atoms, 5×5×5 k-mesh, 4 steps): 5 s on 4 vCPUs (Intel Xeon).", "r²SCAN single point with band energies, 2 runs (4 atoms, 7×7×7 k-mesh): 5 s (bands at 6 k-points) and 8 s (bands at 72 k-points) on 4 vCPUs (Intel Xeon).", "r²SCAN+SOC single point with band energies (4 atoms, 6×6×6 k-mesh, bands at 9 k-points): 8 s on 4 vCPUs (Intel Xeon).", "Together these used 3.6 vCPU-minutes."]}}